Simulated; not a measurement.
{"formula": "PtRhTe2", "space_group": "R3m", "property": "plasma frequency and Fermi velocity", "method": {"name": "r²SCAN+rVV10", "program": "Our DFT code and BoltzTraP2 26.3.1", "known_error": "In our tests on 28 metals, its plasma frequencies missed the measured ones by 13% in the median and were mostly too high, most of all in the magnets Fe and FeSn, at 1.7 and 2.6 times the measured."}, "notes": ["BoltzTraP2 interpolated the bands from 663 irreducible k-points. The sums over the Fermi surface are at 300 K, without spin–orbit coupling. The plasma frequency is Drude's, unscreened. All electrons are taken to have one mean free path λ, which isn't calculated. Correlations that make electrons heavier are left out."], "values": {"plasma_frequency_eV": 5.98, "rms_fermi_velocity_1e5_m_per_s": 7.59, "resistivity_times_mean_free_path_1e-16_ohm_m2": 10.8, "lowest_plasma_frequency_eV": 4.32, "highest_plasma_frequency_eV": 6.65, "resistivity_times_mean_free_path_along_best_axis_1e-16_ohm_m2": 8.9, "resistivity_times_mean_free_path_along_worst_axis_1e-16_ohm_m2": 19.3}, "structure": {"cell": {"a": 3.946, "c": 20.002}, "sites": [["Pt", "3a", 0, 0, 0], ["Rh", "3a", 0, 0, 0.2596], ["Te", "3a", 0, 0, 0.5345], ["Te", "3a", 0, 0, 0.7272]], "relaxed_in": "r²SCAN+rVV10", "starting_structure": "a calculated one from the Alexandria database"}, "ground_state": {"method": "r²SCAN+rVV10", "program": "our DFT code", "energy_above_hull_meV_per_atom": 118, "magnetic_order": "none"}, "repeats": [{"of": "a sum over the Fermi surface", "report": ["Fermi surface at 300 K, on the structure that our DFT code relaxed, by BoltzTraP2 on VASP's bands in r²SCAN+rVV10 without spin–orbit coupling.", "The plasma frequency is 6.65 eV in the ab plane and 4.32 along c, with a root mean square of 5.98. The root-mean-square velocity is 7.59 × 10⁵ m/s. On its own k-mesh and at 300 K, this sum has 0.53 states per eV and atom at the Fermi level.", "With one mean free path for all electrons, the resistivity times that path is 8.90 × 10⁻¹⁶ Ω m² in the ab plane and 19.3 along c, with a harmonic mean of 10.8.", "Each run chooses its own uniform k-mesh, which here has 6,912 points, so part of any difference from another run may be the mesh's."], "run_times": {"this_calculation": ["BoltzTraP2, band interpolation and Boltzmann transport, 3 runs (4 atoms, 4 bands): from 10 s (266 irreducible k-points) to 13 s (98 irreducible k-points) on 4 vCPUs (AMD EPYC), summing to 35 s."]}}], "notes_on_the_results": {"notes": ["The plasma frequency is 6.65 eV in the ab plane and 4.32 along c, with a root mean square of 5.98. On their own k-mesh, these sums have 0.53 states per eV and atom at the Fermi level.", "The resistivity times λ is 8.90 × 10⁻¹⁶ Ω m² in the ab plane and 19.3 along c, with a harmonic mean of 10.8."]}, "run_times": {"this_property": ["Our DFT code, r²SCAN+rVV10 single point with band energies, 4 runs (4 atoms, 500 k-points): from 16 s (bands at 98 k-points) to 32 s (bands at 320 k-points) on 4 vCPUs (Intel Xeon), summing to 99 s.", "Our DFT code, r²SCAN+rVV10 single point with band energies (4 atoms, 500 k-points, bands at 663 k-points): 18 s on 16 vCPUs (Intel Xeon).", "BoltzTraP2, band interpolation and Boltzmann transport, 3 runs (4 atoms, 4 bands): from 8 s (98 irreducible k-points) to 11 s (663 irreducible k-points) on 4 vCPUs (AMD EPYC), summing to 29 s.", "Together these used 13 vCPU-minutes."]}}